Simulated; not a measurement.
{"pair": "Be–Se", "atomic_numbers": [4, 34], "series": ["Short-range repulsion between Be and another atom", "Short-range repulsion between Se and another atom"], "about": "The energy of two neutral atoms as they're pushed together, over that of the separate atoms in the same method. It sets how an ion scatters and slows in plasma etching, sputtering and implantation. Each value is that of the lowest electronic state found with the nuclei at rest. A real collision can be too fast to stay in that state, and can eject electrons, and in a solid the neighbours change the last few eV.", "method": "All-electron calculations in PySCF, spin-unrestricted, with scalar relativity (spin-free X2C), Gaussian nuclei, density fitting and no spin–orbit coupling. The basis is Dyall's uncontracted all-electron triple-zeta one, to which we added even-tempered diffuse functions, and d and f functions in its gaps. It has no counterpoise correction. Of the functionals, r²SCAN is the main one, and only ωB97M-V has a term for dispersion.", "search": "At each distance r²SCAN searched the spins and the numbers of filled σ, π, δ and φ orbitals, in the like double-zeta basis, with real orbitals and the symmetry C2v. It moved one electron at a time, tried the neighbouring distances' configurations and orbitals, and tried opposite spins on the two atoms. The other methods ranked up to twelve of its configurations within 2 eV of its lowest, in that basis. Its own lowest few and each of theirs were then run in the triple-zeta basis, where each method gives its lowest. They all start from r²SCAN's orbitals, so they can miss a state that it puts higher or lacks, as where Hartree–Fock would part the two spins further, or slide into another of the same symmetry. No solution's stability was tested, so one may be a saddle point, and too high. For each free atom, up to eight within 2 eV were run in every method. A d-block atom was also run from every high-spin filling of its s and d orbitals, and of their hybrids. Under about 100 eV, Hartree–Fock then made a like search of its own for the pair, and gives the lower of its two results. MP2 and CCSD(T) weren't run on that search's states.", "correlated_methods": "CCSD(T) is unrestricted MP2 in the triple-zeta basis, plus the difference between CCSD(T) and MP2 in the double-zeta one, without its highest empty orbitals. For the pair it's the lowest over the configurations that are lowest in r²SCAN, ωB97M-V or MP2. A run with an amplitude over 0.6 has broken down, and isn't counted, for the pair or for an atom. CCSD(T) also needs the same Hartree–Fock determinant in both bases. So under 100 eV it isn't given where a jump in the difference between their MP2 correlation energies suggests otherwise, as at about 0.2% of points. MP2 and CCSD(T) correlate the outer 36 of the 38 electrons, and are given only at distances where a gap still lies between those and the rest. In MP2 tests of four heavy pairs that freeze shallow shells, that raised the repulsion by up to 4% at 20 to 110 eV, and by up to 16% at a few eV.", "formulas": "ZBL, Kr–C and Molière aren't calculations of this pair. They're the general screened Coulomb formulas that simulators of sputtering and implantation use, with the last two on Firsov's screening length, as in SDTrimSP's manual (Mutzke et al., report IPP 2019-02).", "numerical_checks": "A sample of 89 pairs was searched again, about twice as widely. Atoms with open d shells are the hardest to search, and there is one such atom in 39 of those pairs, and two in 14. Of the sample's 1845 distances, the second search was over 0.05 eV lower at 5 (at worst by 0.08 eV, for Mg–La at 2.2 Å, or 4% of its energy of 2.11 eV), and the first at 4 (at worst by 0.12 eV, for Br–Zr at 2 Å, or 7.1% of its energy of -1.67 eV). At 24 test geometries of 12 pairs, a much finer grid, exact integrals on the same density, and dropping fewer nearly dependent functions each moved r²SCAN's repulsion by at most 0.004 eV, and at most 0.7%.", "lab_check": "This sort of pair hasn't been checked against measurements, which we have only for pairs of noble gases. Pairs of noble gases missed our check against 26 curves of 14 pairs, which were fitted to the scattering of fast beams between 1954 and 1974, and mostly come from one review (Leonas, Sov. Phys. Usp. 15, 266 (1973)). At the middles of those curves, from 0.4 to 78 eV, r²SCAN's closest approach is off by a mean 5.4% (the mark was 5%, the signed mean is +3.7% and the worst 13%), CCSD(T)'s by 5.4% and the ZBL formula's by 9.7%. In its changes between pairs, of a mean 0.61 Å, r²SCAN is off by 21% (the mark was a third), with the right sign in 219 of the 222 over 0.1 Å.", "free_atoms_in_r²SCAN": {"Be": {"spin": 0, "highest_filled_level_eV": -5.75}, "Se": {"spin": 2, "highest_filled_level_eV": -5.98}}, "energies_eV": [{"distance_Å": 0.1, "r²SCAN": 9496.6, "LDA": 9492.3, "PBE0": 9496.0, "ωB97M-V": 9497.6, "Hartree–Fock": 9499.0, "MP2": 9496.5, "CCSD(T)": 9496.8, "ZBL": 9604.1, "Kr–C": 9694.7, "Molière": 9260.0}, {"distance_Å": 0.125, "r²SCAN": 6585.7, "LDA": 6581.0, "PBE0": 6585.1, "ωB97M-V": 6586.4, "Hartree–Fock": 6588.2, "MP2": 6585.7, "CCSD(T)": 6585.8, "ZBL": 6675.3, "Kr–C": 6729.5, "Molière": 6439.9}, {"distance_Å": 0.15, "r²SCAN": 4762.5, "LDA": 4758.2, "PBE0": 4762.0, "ωB97M-V": 4763.1, "Hartree–Fock": 4764.9, "MP2": 4762.1, "CCSD(T)": 4762.1, "ZBL": 4870.0, "Kr–C": 4912.1, "Molière": 4707.6}, {"distance_Å": 0.2, "r²SCAN": 2711.7, "LDA": 2708.2, "PBE0": 2711.4, "ωB97M-V": 2712.1, "Hartree–Fock": 2713.2, "MP2": 2710.8, "CCSD(T)": 2710.9, "ZBL": 2846.3, "Kr–C": 2889.2, "Molière": 2782.6}, {"distance_Å": 0.25, "r²SCAN": 1693.6, "LDA": 1690.1, "PBE0": 1693.3, "ωB97M-V": 1694.0, "Hartree–Fock": 1695.1, "MP2": 1692.8, "CCSD(T)": 1692.9, "ZBL": 1804.1, "Kr–C": 1851.6, "Molière": 1803.2}, {"distance_Å": 0.3, "r²SCAN": 1141.4, "LDA": 1137.6, "PBE0": 1141.3, "ωB97M-V": 1142.0, "Hartree–Fock": 1143.8, "MP2": 1141.0, "CCSD(T)": 1141.3, "ZBL": 1207.0, "Kr–C": 1254.5, "Molière": 1244.6}, {"distance_Å": 0.35, "r²SCAN": 812.7, "LDA": 808.5, "PBE0": 812.8, "ωB97M-V": 813.6, "Hartree–Fock": 816.6, "MP2": 813.0, "CCSD(T)": 813.5, "ZBL": 840.1, "Kr–C": 883.8, "Molière": 898.9}, {"distance_Å": 0.4, "r²SCAN": 593.3, "LDA": 589.3, "PBE0": 593.6, "ωB97M-V": 594.3, "Hartree–Fock": 598.4, "MP2": 594.0, "CCSD(T)": 594.7, "ZBL": 603.1, "Kr–C": 641.1, "Molière": 671.4}, {"distance_Å": 0.45, "r²SCAN": 434.5, "LDA": 431.1, "PBE0": 434.8, "ωB97M-V": 435.4, "Hartree–Fock": 438.9, "MP2": 434.9, "CCSD(T)": 435.6, "ZBL": 443.9, "Kr–C": 475.8, "Molière": 514.3}, {"distance_Å": 0.5, "r²SCAN": 319.7, "LDA": 316.9, "PBE0": 320.0, "ωB97M-V": 320.4, "Hartree–Fock": 323.2, "MP2": 319.8, "CCSD(T)": 320.4, "ZBL": 333.5, "Kr–C": 359.8, "Molière": 401.7}, {"distance_Å": 0.6, "r²SCAN": 179.7, "LDA": 177.5, "PBE0": 180.0, "ωB97M-V": 180.2, "Hartree–Fock": 182.4, "MP2": 179.5, "CCSD(T)": 180.1, "ZBL": 197.8, "Kr–C": 215.2, "Molière": 255.3}, {"distance_Å": 0.7, "r²SCAN": 107.3, "LDA": 105.5, "PBE0": 107.6, "ωB97M-V": 107.9, "Hartree–Fock": 109.8, "MP2": 107.2, "CCSD(T)": 107.8, "ZBL": 123.5, "Kr–C": 135.0, "Molière": 168.5}, {"distance_Å": 0.8, "r²SCAN": 67.82, "LDA": 66.18, "PBE0": 68.09, "ωB97M-V": 68.3, "Hartree–Fock": 70.21, "MP2": 67.76, "CCSD(T)": 68.26, "ZBL": 80.06, "Kr–C": 87.83, "Molière": 114.1}, {"distance_Å": 0.9, "r²SCAN": 44.34, "LDA": 42.88, "PBE0": 44.58, "ωB97M-V": 44.79, "Hartree–Fock": 46.71, "MP2": 44.36, "CCSD(T)": 44.82, "ZBL": 53.46, "Kr–C": 58.87, "Molière": 78.61}, {"distance_Å": 1.0, "r²SCAN": 28.99, "LDA": 27.65, "PBE0": 29.2, "ωB97M-V": 29.41, "Hartree–Fock": 31.33, "MP2": 29.07, "CCSD(T)": 29.51, "ZBL": 36.55, "Kr–C": 40.39, "Molière": 54.91}, {"distance_Å": 1.1, "r²SCAN": 18.22, "LDA": 16.98, "PBE0": 18.4, "ωB97M-V": 18.6, "Hartree–Fock": 20.49, "MP2": 18.32, "CCSD(T)": 18.77, "ZBL": 25.47, "Kr–C": 28.24, "Molière": 38.76}, {"distance_Å": 1.2, "r²SCAN": 10.55, "LDA": 9.406, "PBE0": 10.71, "ωB97M-V": 10.9, "Hartree–Fock": 12.71, "MP2": 10.64, "CCSD(T)": 11.12, "ZBL": 18.04, "Kr–C": 20.05, "Molière": 27.6}, {"distance_Å": 1.3, "r²SCAN": 5.207, "LDA": 4.162, "PBE0": 5.362, "ωB97M-V": 5.557, "Hartree–Fock": 7.28, "MP2": 5.301, "CCSD(T)": 5.782, "ZBL": 12.97, "Kr–C": 14.41, "Molière": 19.79}, {"distance_Å": 1.4, "r²SCAN": 1.619, "LDA": 0.666, "PBE0": 1.785, "ωB97M-V": 1.983, "Hartree–Fock": 3.627, "MP2": 1.721, "CCSD(T)": 2.199, "ZBL": 9.442, "Kr–C": 10.46, "Molière": 14.27}, {"distance_Å": 1.5, "r²SCAN": -0.684, "LDA": -1.563, "PBE0": -0.506, "ωB97M-V": -0.3, "Hartree–Fock": 1.282, "MP2": -0.573, "CCSD(T)": -0.103, "ZBL": 6.957, "Kr–C": 7.655, "Molière": 10.35}, {"distance_Å": 1.6, "r²SCAN": -2.074, "LDA": -2.897, "PBE0": -1.883, "ωB97M-V": -1.667, "Hartree–Fock": -0.127, "MP2": -1.955, "CCSD(T)": -1.496, "ZBL": 5.182, "Kr–C": 5.64, "Molière": 7.537}], "closest_approach": {"about": "The turning point of a head-on collision with that energy in the centre-of-mass frame, by interpolating each method's energies.", "values": [{"energy_eV": 1, "distance_Å": {"r²SCAN": 1.423, "LDA": 1.388, "PBE0": 1.429, "ωB97M-V": 1.437, "Hartree–Fock": 1.514, "MP2": 1.427, "CCSD(T)": 1.446, "ZBL": 2.229, "Kr–C": 2.197, "Molière": 2.263}, "formulas'_errors_in_%_of_r²SCAN's_distance": {"ZBL": 56.7, "Kr–C": 54.4, "Molière": 59.0}, "of_the_methods_but_Hartree–Fock": {"spread_in_%_of_r²SCAN's_distance": 4.1, "against_ZBL": "all stop the atoms closer together"}}, {"energy_eV": 3, "distance_Å": {"r²SCAN": 1.356, "LDA": 1.329, "PBE0": 1.361, "ωB97M-V": 1.367, "Hartree–Fock": 1.423, "MP2": 1.359, "CCSD(T)": 1.374, "ZBL": 1.795, "Kr–C": 1.813, "Molière": 1.897}, "formulas'_errors_in_%_of_r²SCAN's_distance": {"ZBL": 32.4, "Kr–C": 33.6, "Molière": 39.9}, "of_the_methods_but_Hartree–Fock": {"spread_in_%_of_r²SCAN's_distance": 3.3, "against_ZBL": "all stop the atoms closer together"}}, {"energy_eV": 10, "distance_Å": {"r²SCAN": 1.209, "LDA": 1.191, "PBE0": 1.211, "ωB97M-V": 1.214, "Hartree–Fock": 1.245, "MP2": 1.21, "CCSD(T)": 1.218, "ZBL": 1.382, "Kr–C": 1.414, "Molière": 1.511}, "formulas'_errors_in_%_of_r²SCAN's_distance": {"ZBL": 14.3, "Kr–C": 17.0, "Molière": 25.0}, "of_the_methods_but_Hartree–Fock": {"spread_in_%_of_r²SCAN's_distance": 2.3, "against_ZBL": "all stop the atoms closer together"}}, {"energy_eV": 30, "distance_Å": {"r²SCAN": 0.992, "LDA": 0.982, "PBE0": 0.994, "ωB97M-V": 0.995, "Hartree–Fock": 1.011, "MP2": 0.993, "CCSD(T)": 0.996, "ZBL": 1.054, "Kr–C": 1.083, "Molière": 1.175}, "formulas'_errors_in_%_of_r²SCAN's_distance": {"ZBL": 6.2, "Kr–C": 9.1, "Molière": 18.4}, "of_the_methods_but_Hartree–Fock": {"spread_in_%_of_r²SCAN's_distance": 1.4, "against_ZBL": "all stop the atoms closer together"}}, {"energy_eV": 100, "distance_Å": {"r²SCAN": 0.715, "LDA": 0.711, "PBE0": 0.715, "ωB97M-V": 0.716, "Hartree–Fock": 0.72, "MP2": 0.715, "CCSD(T)": 0.716, "ZBL": 0.748, "Kr–C": 0.769, "Molière": 0.835}, "formulas'_errors_in_%_of_r²SCAN's_distance": {"ZBL": 4.6, "Kr–C": 7.6, "Molière": 16.8}, "of_the_methods_but_Hartree–Fock": {"spread_in_%_of_r²SCAN's_distance": 0.7, "against_ZBL": "all stop the atoms closer together"}}, {"energy_eV": 300, "distance_Å": {"r²SCAN": 0.511, "LDA": 0.509, "PBE0": 0.511, "ωB97M-V": 0.511, "Hartree–Fock": 0.512, "MP2": 0.511, "CCSD(T)": 0.511, "ZBL": 0.519, "Kr–C": 0.534, "Molière": 0.563}, "formulas'_errors_in_%_of_r²SCAN's_distance": {"ZBL": 1.7, "Kr–C": 4.6, "Molière": 10.3}, "of_the_methods_but_Hartree–Fock": {"spread_in_%_of_r²SCAN's_distance": 0.4, "against_ZBL": "all stop the atoms closer together"}}, {"energy_eV": 1000, "distance_Å": {"r²SCAN": 0.3188, "LDA": 0.3182, "PBE0": 0.3188, "ωB97M-V": 0.3189, "Hartree–Fock": 0.3192, "MP2": 0.3188, "CCSD(T)": 0.3188, "ZBL": 0.3254, "Kr–C": 0.3318, "Molière": 0.333}, "formulas'_errors_in_%_of_r²SCAN's_distance": {"ZBL": 2.1, "Kr–C": 4.1, "Molière": 4.5}, "of_the_methods_but_Hartree–Fock": {"spread_in_%_of_r²SCAN's_distance": 0.2, "against_ZBL": "all stop the atoms closer together"}}, {"energy_eV": 3000, "distance_Å": {"r²SCAN": 0.1903, "LDA": 0.1902, "PBE0": 0.1903, "ωB97M-V": 0.1903, "Hartree–Fock": 0.1903, "MP2": 0.1902, "CCSD(T)": 0.1902, "ZBL": 0.1947, "Kr–C": 0.1961, "Molière": 0.1922}, "formulas'_errors_in_%_of_r²SCAN's_distance": {"ZBL": 2.3, "Kr–C": 3.1, "Molière": 1.0}, "of_the_methods_but_Hartree–Fock": {"spread_in_%_of_r²SCAN's_distance": 0.1, "against_ZBL": "all stop the atoms closer together"}}]}, "momentum_transfer_cross_section": {"about": "The classical scattering integral of 1 − cos θ over the impact area, at that energy in the centre-of-mass frame, by our own quadrature. A calculated curve counts only where it's positive, so the pair's attraction is left out. The nuclear stopping is the energy that the moving atom loses to one at rest, integrated over the impact area, and so is that area times half its loss in a head-on collision. It's for the elements' mean masses, and leaves out electronic stopping.", "values": [{"energy_eV": 100, "area_Å²": {"r²SCAN": 2.04, "LDA": 2.01, "PBE0": 2.04, "ωB97M-V": 2.05, "Hartree–Fock": 2.08, "MP2": 2.04, "CCSD(T)": 2.04, "ZBL": 2.2, "Kr–C": 2.33, "Molière": 2.77}, "formulas'_errors_in_%_of_r²SCAN's_area": {"ZBL": 8.1, "Kr–C": 14.4, "Molière": 35.8}, "nuclear_stopping": {"Be on Se": {"energy_in_the_laboratory_eV": 111, "eV_Å²": {"r²SCAN": 41.7, "ZBL": 45.1}}, "Se on Be": {"energy_in_the_laboratory_eV": 976, "eV_Å²": {"r²SCAN": 366.0, "ZBL": 395.0}}}}, {"energy_eV": 300, "area_Å²": {"r²SCAN": 1.05, "LDA": 1.05, "PBE0": 1.06, "ωB97M-V": 1.06, "Hartree–Fock": 1.06, "MP2": 1.05, "CCSD(T)": 1.06, "ZBL": 1.11, "Kr–C": 1.18, "Molière": 1.36}, "formulas'_errors_in_%_of_r²SCAN's_area": {"ZBL": 5.4, "Kr–C": 11.7, "Molière": 28.6}, "nuclear_stopping": {"Be on Se": {"energy_in_the_laboratory_eV": 334, "eV_Å²": {"r²SCAN": 64.8, "ZBL": 68.3}}, "Se on Be": {"energy_in_the_laboratory_eV": 2929, "eV_Å²": {"r²SCAN": 568.0, "ZBL": 599.0}}}}, {"energy_eV": 1000, "area_Å²": {"r²SCAN": 0.457, "LDA": 0.455, "PBE0": 0.457, "ωB97M-V": 0.457, "Hartree–Fock": 0.459, "MP2": 0.457, "CCSD(T)": 0.457, "ZBL": 0.466, "Kr–C": 0.489, "Molière": 0.517}, "formulas'_errors_in_%_of_r²SCAN's_area": {"ZBL": 2.0, "Kr–C": 7.1, "Molière": 13.2}, "nuclear_stopping": {"Be on Se": {"energy_in_the_laboratory_eV": 1114, "eV_Å²": {"r²SCAN": 93.5, "ZBL": 95.4}}, "Se on Be": {"energy_in_the_laboratory_eV": 9763, "eV_Å²": {"r²SCAN": 820.0, "ZBL": 836.0}}}}, {"energy_eV": 3000, "area_Å²": {"r²SCAN": 0.174, "LDA": 0.174, "PBE0": 0.174, "ωB97M-V": 0.174, "Hartree–Fock": 0.175, "MP2": 0.174, "CCSD(T)": 0.174, "ZBL": 0.183, "Kr–C": 0.188, "Molière": 0.185}, "formulas'_errors_in_%_of_r²SCAN's_area": {"ZBL": 4.8, "Kr–C": 7.8, "Molière": 6.2}, "nuclear_stopping": {"Be on Se": {"energy_in_the_laboratory_eV": 3342, "eV_Å²": {"r²SCAN": 107.0, "ZBL": 112.0}}, "Se on Be": {"energy_in_the_laboratory_eV": 29288, "eV_Å²": {"r²SCAN": 939.0, "ZBL": 984.0}}}}]}, "electronic_states": {"about": "In r²SCAN. The screening is the energy as a share of the bare nuclei's repulsion. The spin is the excess of electrons with one spin over those with the other, or 2S. Where S² is well over S(S + 1), the determinant mixes several spin states, and its spin needn't be the true ground state's. Other methods' spins are given where their lowest configuration's differs. A dipole is positive if the second atom's end is. The next configuration's energy is over the lowest's, and is given only where one that was run lies within 1 eV. It has to differ in its numbers of σ, π, δ or φ electrons, or of doubly filled orbitals.", "values": [{"distance_Å": 0.1, "screening": 0.485, "electrons": "18 σ, 16 π, 4 δ", "spin": 2, "S²": 2.0, "highest_filled_level_eV": -2.71, "dipole_D": 1.04, "starts_tried": 12}, {"distance_Å": 0.125, "screening": 0.42, "electrons": "18 σ, 16 π, 4 δ", "spin": 0, "S²": 0.35, "highest_filled_level_eV": -2.62, "dipole_D": 1.59, "next_configuration_eV": 0.36, "starts_tried": 12}, {"distance_Å": 0.15, "screening": 0.365, "electrons": "18 σ, 16 π, 4 δ", "spin": 0, "S²": 0.0, "highest_filled_level_eV": -2.79, "dipole_D": 1.67, "next_configuration_eV": 0.83, "starts_tried": 8}, {"distance_Å": 0.2, "screening": 0.277, "electrons": "18 σ, 16 π, 4 δ", "spin": 0, "S²": 0.0, "highest_filled_level_eV": -3.02, "dipole_D": 2.54, "starts_tried": 8}, {"distance_Å": 0.25, "screening": 0.216, "electrons": "18 σ, 16 π, 4 δ", "spin": 0, "S²": 0.0, "highest_filled_level_eV": -3.04, "dipole_D": 3.48, "next_configuration_eV": 0.98, "starts_tried": 8}, {"distance_Å": 0.3, "screening": 0.175, "electrons": "18 σ, 16 π, 4 δ", "spin": 0, "S²": 0.0, "highest_filled_level_eV": -3.06, "dipole_D": 4.21, "next_configuration_eV": 0.94, "starts_tried": 12}, {"distance_Å": 0.35, "screening": 0.145, "electrons": "18 σ, 16 π, 4 δ", "spin": 0, "S²": 0.0, "highest_filled_level_eV": -3.17, "dipole_D": 4.61, "starts_tried": 8}, {"distance_Å": 0.4, "screening": 0.121, "electrons": "18 σ, 16 π, 4 δ", "spin": 0, "S²": 0.0, "highest_filled_level_eV": -3.62, "dipole_D": 4.0, "starts_tried": 6}, {"distance_Å": 0.45, "screening": 0.0998, "electrons": "18 σ, 16 π, 4 δ", "spin": 0, "S²": 0.0, "highest_filled_level_eV": -4.68, "dipole_D": 2.69, "starts_tried": 5}, {"distance_Å": 0.5, "screening": 0.0816, "electrons": "18 σ, 16 π, 4 δ", "spin": 0, "S²": 0.0, "highest_filled_level_eV": -5.61, "dipole_D": 1.94, "starts_tried": 5}, {"distance_Å": 0.6, "screening": 0.055, "electrons": "18 σ, 16 π, 4 δ", "spin": 0, "S²": 0.0, "highest_filled_level_eV": -6.18, "dipole_D": 1.53, "starts_tried": 5}, {"distance_Å": 0.7, "screening": 0.0384, "electrons": "18 σ, 16 π, 4 δ", "spin": 0, "S²": 0.0, "highest_filled_level_eV": -6.14, "dipole_D": 1.39, "starts_tried": 5}, {"distance_Å": 0.8, "screening": 0.0277, "electrons": "18 σ, 16 π, 4 δ", "spin": 0, "S²": 0.0, "highest_filled_level_eV": -6.06, "dipole_D": 1.02, "starts_tried": 5}, {"distance_Å": 0.9, "screening": 0.0204, "electrons": "18 σ, 16 π, 4 δ", "spin": 0, "S²": 0.0, "highest_filled_level_eV": -6.06, "dipole_D": 0.25, "starts_tried": 5}, {"distance_Å": 1.0, "screening": 0.0148, "electrons": "18 σ, 16 π, 4 δ", "spin": 0, "S²": 0.0, "highest_filled_level_eV": -6.14, "dipole_D": -0.88, "starts_tried": 6}, {"distance_Å": 1.1, "screening": 0.0102, "electrons": "18 σ, 16 π, 4 δ", "spin": 0, "S²": 0.0, "highest_filled_level_eV": -6.3, "dipole_D": -2.05, "starts_tried": 6}, {"distance_Å": 1.2, "screening": 0.00647, "electrons": "18 σ, 16 π, 4 δ", "spin": 0, "S²": 0.0, "highest_filled_level_eV": -6.55, "dipole_D": -2.91, "starts_tried": 6}, {"distance_Å": 1.3, "screening": 0.00346, "electrons": "18 σ, 16 π, 4 δ", "spin": 0, "S²": 0.0, "highest_filled_level_eV": -6.84, "dipole_D": -3.47, "starts_tried": 8}, {"distance_Å": 1.4, "screening": 0.00116, "electrons": "18 σ, 16 π, 4 δ", "spin": 0, "S²": 0.0, "highest_filled_level_eV": -6.84, "dipole_D": -3.86, "starts_tried": 8}, {"distance_Å": 1.5, "screening": -0.000524, "electrons": "18 σ, 16 π, 4 δ", "spin": 0, "S²": 0.0, "highest_filled_level_eV": -6.53, "dipole_D": -4.16, "starts_tried": 8}, {"distance_Å": 1.6, "screening": -0.00169, "electrons": "18 σ, 16 π, 4 δ", "spin": 0, "S²": 0.0, "highest_filled_level_eV": -6.29, "dipole_D": -4.41, "starts_tried": 8}]}, "convergence_with_the_basis": [{"distance_Å": 0.2, "r²SCAN_eV": {"double_zeta": 2721.4, "triple_zeta": 2711.7, "quadruple_zeta": 2710.8}, "triple_over_quadruple_in_%": 0.0}, {"distance_Å": 0.5, "r²SCAN_eV": {"double_zeta": 321.1, "triple_zeta": 319.7, "quadruple_zeta": 319.6}, "triple_over_quadruple_in_%": 0.0}, {"distance_Å": 1.0, "r²SCAN_eV": {"double_zeta": 29.18, "triple_zeta": 28.99, "quadruple_zeta": 28.94}, "triple_over_quadruple_in_%": 0.2}, {"distance_Å": 1.3, "r²SCAN_eV": {"double_zeta": 5.267, "triple_zeta": 5.207, "quadruple_zeta": 5.196}, "triple_over_quadruple_in_%": 0.2}], "against_VASP": {"about": "How close VASP's PAW files can come. These are other runs than those above: r²SCAN without spin and with Fermi smearing of 0.3 eV, for the pair and its atoms, so that both codes treat spin and occupations alike. The values are free energies. VASP had its PBE-made files, a cubic box of 11 Å and the stated cutoff. Its error is against PySCF with all electrons, and includes those of its frozen cores, its overlapping spheres, its cutoff and its box, and that of PySCF's basis. The box's reached 3.5% in tests with Cs, at 3 eV. VASP's error is given as a percentage only where the all-electron repulsion is over 3 eV. A null is a run that didn't converge or finish, as VASP's may not where its spheres overlap far.", "values": [{"distance_Å": 0.6, "all_electrons_eV": 179.5, "VASP_eV": {"Be and Se at 400 eV": 121.5, "Be_sv and Se at 400 eV": 135.5, "Be_sv_GW and Se_sv_GW at 900 eV": 278.4}, "error_in_%": {"Be and Se at 400 eV": -32.3, "Be_sv and Se at 400 eV": -24.5, "Be_sv_GW and Se_sv_GW at 900 eV": 55.2}}, {"distance_Å": 0.7, "all_electrons_eV": 107.1, "VASP_eV": {"Be and Se at 400 eV": 87.39, "Be_sv and Se at 400 eV": 83.65, "Be_sv_GW and Se_sv_GW at 900 eV": 151.4}, "error_in_%": {"Be and Se at 400 eV": -18.4, "Be_sv and Se at 400 eV": -21.9, "Be_sv_GW and Se_sv_GW at 900 eV": 41.3}}, {"distance_Å": 0.8, "all_electrons_eV": 67.62, "VASP_eV": {"Be and Se at 400 eV": 63.02, "Be_sv and Se at 400 eV": 54.27, "Be_sv_GW and Se_sv_GW at 900 eV": 86.0}, "error_in_%": {"Be and Se at 400 eV": -6.8, "Be_sv and Se at 400 eV": -19.7, "Be_sv_GW and Se_sv_GW at 900 eV": 27.2}}, {"distance_Å": 0.9, "all_electrons_eV": 44.15, "VASP_eV": {"Be and Se at 400 eV": 44.67, "Be_sv and Se at 400 eV": 37.25, "Be_sv_GW and Se_sv_GW at 900 eV": 50.96}, "error_in_%": {"Be and Se at 400 eV": 1.2, "Be_sv and Se at 400 eV": -15.6, "Be_sv_GW and Se_sv_GW at 900 eV": 15.4}}, {"distance_Å": 1.0, "all_electrons_eV": 28.79, "VASP_eV": {"Be and Se at 400 eV": 30.33, "Be_sv and Se at 400 eV": 26.06, "Be_sv_GW and Se_sv_GW at 900 eV": 30.95}, "error_in_%": {"Be and Se at 400 eV": 5.3, "Be_sv and Se at 400 eV": -9.5, "Be_sv_GW and Se_sv_GW at 900 eV": 7.5}}, {"distance_Å": 1.1, "all_electrons_eV": 18.02, "VASP_eV": {"Be and Se at 400 eV": 19.23, "Be_sv and Se at 400 eV": 17.49, "Be_sv_GW and Se_sv_GW at 900 eV": 18.62}, "error_in_%": {"Be and Se at 400 eV": 6.7, "Be_sv and Se at 400 eV": -3.0, "Be_sv_GW and Se_sv_GW at 900 eV": 3.3}}, {"distance_Å": 1.2, "all_electrons_eV": 10.35, "VASP_eV": {"Be and Se at 400 eV": 11.04, "Be_sv and Se at 400 eV": 10.6, "Be_sv_GW and Se_sv_GW at 900 eV": 10.5}, "error_in_%": {"Be and Se at 400 eV": 6.6, "Be_sv and Se at 400 eV": 2.4, "Be_sv_GW and Se_sv_GW at 900 eV": 1.5}}, {"distance_Å": 1.3, "all_electrons_eV": 5.008, "VASP_eV": {"Be and Se at 400 eV": 5.325, "Be_sv and Se at 400 eV": 5.31, "Be_sv_GW and Se_sv_GW at 900 eV": 5.053}, "error_in_%": {"Be and Se at 400 eV": 6.3, "Be_sv and Se at 400 eV": 6.0, "Be_sv_GW and Se_sv_GW at 900 eV": 0.9}}, {"distance_Å": 1.4, "all_electrons_eV": 1.417, "VASP_eV": {"Be and Se at 400 eV": 1.54, "Be_sv and Se at 400 eV": 1.586, "Be_sv_GW and Se_sv_GW at 900 eV": 1.443}}, {"distance_Å": 1.5, "all_electrons_eV": -0.894, "VASP_eV": {"Be and Se at 400 eV": -0.852, "Be_sv and Se at 400 eV": -0.822, "Be_sv_GW and Se_sv_GW at 900 eV": -0.872}}, {"distance_Å": 1.6, "all_electrons_eV": -2.299, "VASP_eV": {"Be and Se at 400 eV": -2.285, "Be_sv and Se at 400 eV": -2.265, "Be_sv_GW and Se_sv_GW at 900 eV": -2.28}}, {"distance_Å": 1.8, "all_electrons_eV": -3.446, "VASP_eV": {"Be and Se at 400 eV": -3.443, "Be_sv and Se at 400 eV": -3.439, "Be_sv_GW and Se_sv_GW at 900 eV": -3.43}}]}, "run_times": ["a free atom's levels in PySCF, in r²SCAN and then Hartree–Fock, to choose its frozen core, 2 runs (1 atoms): 2 to 7 s each on 16 vCPUs (AMD EPYC).", "all-electron runs of a free atom in PySCF: a search of its configurations in r²SCAN, and then LDA, PBE0, ωB97M-V, Hartree–Fock, MP2 and CCSD(T), 2 runs (1 atoms): 8 to 161 s each on 16 vCPUs (AMD EPYC).", "all-electron runs of the pair at each distance in PySCF: a search of its configurations in r²SCAN, and then LDA, PBE0, ωB97M-V, Hartree–Fock, MP2 and CCSD(T) (2 atoms): 2,016 s on 16 vCPUs (AMD EPYC).", "a search of the pair's configurations, in all-electron Hartree–Fock in PySCF (2 atoms): 130 s on 16 vCPUs (AMD EPYC).", "all-electron r²SCAN single points without spin in PySCF, of the pair and its atoms (2 atoms): 46 s on 16 vCPUs (Intel Xeon)."]}